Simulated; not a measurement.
{"formula": "KCu2MoCl8", "space_group": "P-1", "property": "band gap", "method": {"name": "HSE06, without phonons or spin–orbit coupling", "program": "dft", "known_error": "In our tests on 44 magnetic insulators of 3d metals, HSE06 missed the measured gap, mostly an edge of absorption, by 0.7 eV on average, and was usually too wide."}, "notes": ["An atomic sphere holds only a third to three quarters of a 4d or 5d ion's spin.", "Coordinates of k are in the reciprocal axes of the conventional cell.", "The remaining notes are on the crystal's structure and ground state.", "r²SCAN binds monovalent Cu in halides too weakly against divalent Cu and the metal, by 0.3 to 0.5 eV for each Cu atom in our tests against measurement. So it makes the real CuCl, CuBr and CuI unstable, and halides with less Cu too stable.", "r²SCAN+U+rVV10 can choose the wrong magnetic order, or give one to a crystal that really has none."], "caution": "The crystal's structure or ground state is in some doubt; see the notes after the results.", "values": {"band_gap_eV": 0.68, "gap_type": "direct", "valence_top_at": "zone-boundary point k = (0, 0.5, 0)", "conduction_bottom_at": "zone-boundary point k = (0, 0.5, 0)", "least_direct_gap_eV": 0.68, "sizes_of_the_largest_moments_within_atomic_spheres_μB": {"Mo": 1.37, "Cu": 0.35}}, "structure": {"cell": {"a": 5.982, "b": 6.448, "c": 8.268, "alpha": 71.24, "beta": 80.2, "gamma": 82.89}, "sites": [["K", "1a", 0, 0, 0], ["Cu", "2i", 0.4686, 0.5261, 0.8169], ["Mo", "1g", 0, 0.5, 0.5], ["Cl", "2i", 0.0846, 0.507, 0.7794], ["Cl", "2i", 0.1518, 0.8424, 0.3645], ["Cl", "2i", 0.365, 0.3094, 0.4532], ["Cl", "2i", 0.5017, 0.7723, 0.9553]], "relaxed_in": "r²SCAN+U+rVV10 (U = 2.7 eV on Mo)", "starting_structure": "a calculated one from the Alexandria database"}, "ground_state": {"method": "r²SCAN+U+rVV10", "program": "dft", "energy_above_hull_meV_per_atom": 88, "band_gap_eV": 0.23, "magnetic_order": "ferrimagnetic"}, "notes_on_the_results": {"notes": ["Both edges belong to the majority spin.", "The conduction bands are as low at a point near k = (0.17, 0.5, 0.01), to within 0.01 eV.", "The remaining notes are on the crystal's structure and ground state.", "The gap in r²SCAN+U+rVV10 may be too narrow, but a U on Mo or W can also open a gap in a crystal that is really a metal."]}, "run_times": {"this_property": ["HSE06 single point with band energies, 3 runs (12 atoms, 32 k-points, spin-polarised): from 41 s to 77 s (both of those: bands at 6 k-points) on 16 vCPUs, summing to 3.1 min.", "PBEsol+U single point, 5 runs (12 atoms, 12 k-points, spin-polarised): 9 to 14 s each on 4 vCPUs (Intel Xeon), summing to 54 s.", "PBEsol+U search for the lowest filling of the orbitals (12 atoms, 12 k-points, spin-polarised, light settings): 43 s on 4 vCPUs (Intel Xeon).", "Together these used 56 vCPU-minutes."]}}